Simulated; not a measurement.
{"formula": "Zr2NbSe4", "space_group": "C2/m", "property": "Bader charges", "method": {"name": "r²SCAN, with Bader's analysis of the density", "program": "our DFT code", "known_error": "In our tests on over 100 crystals, our DFT code's and VASP's mean charges of an element differed by 0.01 e in the median, and by about 0.3 e at most, in perchlorates, where our DFT code's match a calculation with all the electrons."}, "notes": ["Sites are numbered by element in the order of the structure's list, and are given only where an element's atoms differ by 0.05 e or more.", "A Bader charge is not an oxidation state: in a salt it's usually smaller, and in an alloy it also counts how the atoms share the space.", "Our own script averages the atoms' charges, and gives any maximum of the density on a bond between two like atoms of a non-metal or metalloid to those atoms.", "Electrons between the atoms, as in an electride, count as an atom's unless the density has a maximum there.", "The remaining notes are on the crystal's structure and ground state.", "r²SCAN can give a metal moments that are too large, or that the real one lacks, and can choose the wrong order."], "values": {"mean_charges_e": {"Zr": 1.73, "Nb": 1.27, "Se": -1.18}, "charges_of_unlike_sites_e": {"Se1": -1.15, "Se2": -1.21}, "mean_basin_volumes_Å3": {"Zr": 14.4, "Nb": 15.9, "Se": 27.9}}, "structure": {"cell": {"a": 14.474, "b": 3.652, "c": 6.624, "beta": 116.9}, "sites": [["Zr", "4i", 0.2531, 0, 0.2778], ["Nb", "2a", 0, 0, 0], ["Se", "4i", 0.1143, 0, 0.4446], ["Se", "4i", 0.3729, 0, 0.0432]], "relaxed_in": "r²SCAN", "starting_structure": "a calculated one from the Alexandria database"}, "ground_state": {"method": "r²SCAN", "program": "our DFT code", "energy_above_hull_meV_per_atom": 79, "magnetic_order": "antiferromagnetic"}, "run_times": {"this_property": ["Our DFT code, r²SCAN single point with Bader charges (14 atoms, 392 k-points, spin-polarised): 2.0 min on 16 vCPUs (Intel Xeon)."]}}